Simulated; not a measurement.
{"series": "exchange with a surface group, as the face changes (reaction: B(C₂H₅)₃(g) + H* → B(C₂H₅)₂* + C₂H₆(g); crystal: AlN; cover of the other sites: H)", "what_changes": "the face", "about": "These values are gathered from the members' own records, and the series may have further members that aren't given here. A pair of members is compared in the methods that have both. The methods disagree on it if two put it in opposite orders, each by more than any stated margin, and it's otherwise too close to tell if one is within that margin. Signs are counted likewise. A percentage is null where the mean size is within the margin. Agreement between methods doesn't show that they're right.", "quantities": [{"quantity": "the barrier from the lowest earlier minimum on the surface to the saddle, in eV", "methods_and_checks": ["Plane-wave PAW DFT on slabs in VASP 6.6.1, with no zero-point terms. A learned potential proposed the structures, r²SCAN+rVV10 converged them, and any other method is a single point on those. This sort of step hasn't been checked against measurements. Where 17 of our saddles' energies from the gas were set against experiments, mostly for small molecules on silicon and metals, r²SCAN+rVV10 was off by 0.38 eV on average (70% of their mean size), and too low in 16. On the same structures the error was 0.30 eV (55%) in rev-vdW-DF2, 0.28 eV (51%) in RPBE. These checks, and any counts of repeated searches, are from calculations in our DFT code, another code. On our DFT code's structures for 81 cases, VASP's barriers and energies differed from that code's by a mean 0.016 eV in r²SCAN+rVV10 (1.4% of their mean size), by 0.009 eV or less in HSE06-D3(BJ) and RPBE (under 1%), and by 0.031 eV in rev-vdW-DF2 (3%). In the 38 quickest of 64 cases that were repeated whole, r²SCAN+rVV10's values differed by a median 0.013 eV (1%). But three of those searches ended with another path or site, and had values up to fourfold, or 1.5 eV, apart. RPBE has no dispersion term, so can put a state that dispersion binds, as it does a large adsorbed molecule, far too high. The methods' agreement is therefore also counted without it."], "members": [{"member": "(000-1), at a surface N atom, with one top atom in four uncovered", "r²SCAN+rVV10": 1.44, "HSE06-D3(BJ)": 1.53, "rev-vdW-DF2": 1.38, "RPBE": 1.36}, {"member": "(0001), at a surface Al atom, with one top atom in four uncovered", "r²SCAN+rVV10": 1.33, "HSE06-D3(BJ)": 1.31, "rev-vdW-DF2": 1.26, "RPBE": 1.43}, {"member": "(0001)-2×2 with N adatoms, at a surface N adatom", "note": "Its own record lists a doubt. Its barrier is out of a deeper well, in which a ligand has passed to the surface.", "r²SCAN+rVV10": 1.28, "HSE06-D3(BJ)": 1.41, "rev-vdW-DF2": 1.22, "RPBE": 1.05}], "agreement": {"margin": 0.03, "all methods but RPBE": {"on_each_member's_sign": {"agree": 3, "disagree": 0}, "on_each_pair's_order": {"agree": 2, "disagree": 1}}, "all methods": {"on_each_member's_sign": {"agree": 3, "disagree": 0}, "on_each_pair's_order": {"agree": 1, "disagree": 2}}, "HSE06-D3(BJ) against r²SCAN+rVV10": {"on_each_member's_sign": {"agree": 3, "disagree": 0}, "on_each_pair's_order": {"agree": 2, "disagree": 1}, "mean_difference": 0.0667, "mean_absolute_difference_as_percent_of_the_mean_size": 5.9, "mean_absolute_difference_in_changes_between_members_as_percent_of_their_mean_size": 93.7}, "rev-vdW-DF2 against r²SCAN+rVV10": {"on_each_member's_sign": {"agree": 3, "disagree": 0}, "on_each_pair's_order": {"agree": 3, "disagree": 0}, "mean_difference": -0.0633, "mean_absolute_difference_as_percent_of_the_mean_size": 4.7, "mean_absolute_difference_in_changes_between_members_as_percent_of_their_mean_size": 6.3}, "RPBE against r²SCAN+rVV10": {"on_each_member's_sign": {"agree": 3, "disagree": 0}, "on_each_pair's_order": {"agree": 2, "disagree": 1}, "mean_difference": -0.07, "mean_absolute_difference_as_percent_of_the_mean_size": 10.1, "mean_absolute_difference_in_changes_between_members_as_percent_of_their_mean_size": 206.2}}}, {"quantity": "the largest rise on the whole way from the reactants to the products, any desorption included, in eV", "methods_and_checks": ["Plane-wave PAW DFT on slabs in VASP 6.6.1, with no zero-point terms. A learned potential proposed the structures, r²SCAN+rVV10 converged them, and any other method is a single point on those. This sort of step hasn't been checked against measurements. Where 17 of our saddles' energies from the gas were set against experiments, mostly for small molecules on silicon and metals, r²SCAN+rVV10 was off by 0.38 eV on average (70% of their mean size), and too low in 16. On the same structures the error was 0.30 eV (55%) in rev-vdW-DF2, 0.28 eV (51%) in RPBE. These checks, and any counts of repeated searches, are from calculations in our DFT code, another code. On our DFT code's structures for 81 cases, VASP's barriers and energies differed from that code's by a mean 0.016 eV in r²SCAN+rVV10 (1.4% of their mean size), by 0.009 eV or less in HSE06-D3(BJ) and RPBE (under 1%), and by 0.031 eV in rev-vdW-DF2 (3%). In the 38 quickest of 64 cases that were repeated whole, r²SCAN+rVV10's values differed by a median 0.013 eV (1%). But three of those searches ended with another path or site, and had values up to fourfold, or 1.5 eV, apart. RPBE has no dispersion term, so can put a state that dispersion binds, as it does a large adsorbed molecule, far too high. The methods' agreement is therefore also counted without it."], "members": [{"member": "(000-1), at a surface N atom, with one top atom in four uncovered", "r²SCAN+rVV10": 1.44, "HSE06-D3(BJ)": 1.53, "rev-vdW-DF2": 1.38, "RPBE": 2.26}, {"member": "(0001), at a surface Al atom, with one top atom in four uncovered", "r²SCAN+rVV10": 1.33, "HSE06-D3(BJ)": 1.31, "rev-vdW-DF2": 1.26, "RPBE": 1.85}, {"member": "(0001)-2×2 with N adatoms, at a surface N adatom", "note": "Its own record lists a doubt. Its barrier is out of a deeper well, in which a ligand has passed to the surface.", "r²SCAN+rVV10": 1.28, "HSE06-D3(BJ)": 1.41, "rev-vdW-DF2": 1.22, "RPBE": 1.05}], "agreement": {"margin": 0.03, "all methods but RPBE": {"on_each_member's_sign": {"agree": 3, "disagree": 0}, "on_each_pair's_order": {"agree": 2, "disagree": 1}}, "all methods": {"on_each_member's_sign": {"agree": 3, "disagree": 0}, "on_each_pair's_order": {"agree": 2, "disagree": 1}}, "HSE06-D3(BJ) against r²SCAN+rVV10": {"on_each_member's_sign": {"agree": 3, "disagree": 0}, "on_each_pair's_order": {"agree": 2, "disagree": 1}, "mean_difference": 0.0667, "mean_absolute_difference_as_percent_of_the_mean_size": 5.9, "mean_absolute_difference_in_changes_between_members_as_percent_of_their_mean_size": 93.7}, "rev-vdW-DF2 against r²SCAN+rVV10": {"on_each_member's_sign": {"agree": 3, "disagree": 0}, "on_each_pair's_order": {"agree": 3, "disagree": 0}, "mean_difference": -0.0633, "mean_absolute_difference_as_percent_of_the_mean_size": 4.7, "mean_absolute_difference_in_changes_between_members_as_percent_of_their_mean_size": 6.3}, "RPBE against r²SCAN+rVV10": {"on_each_member's_sign": {"agree": 3, "disagree": 0}, "on_each_pair's_order": {"agree": 3, "disagree": 0}, "mean_difference": 0.37, "mean_absolute_difference_as_percent_of_the_mean_size": 38.8, "mean_absolute_difference_in_changes_between_members_as_percent_of_their_mean_size": 656.3}}}, {"quantity": "the saddle's energy from the gas, in eV", "methods_and_checks": ["Plane-wave PAW DFT on slabs in VASP 6.6.1, with no zero-point terms. A learned potential proposed the structures, r²SCAN+rVV10 converged them, and any other method is a single point on those. This sort of step hasn't been checked against measurements. Where 17 of our saddles' energies from the gas were set against experiments, mostly for small molecules on silicon and metals, r²SCAN+rVV10 was off by 0.38 eV on average (70% of their mean size), and too low in 16. On the same structures the error was 0.30 eV (55%) in rev-vdW-DF2, 0.28 eV (51%) in RPBE. These checks, and any counts of repeated searches, are from calculations in our DFT code, another code. On our DFT code's structures for 81 cases, VASP's barriers and energies differed from that code's by a mean 0.016 eV in r²SCAN+rVV10 (1.4% of their mean size), by 0.009 eV or less in HSE06-D3(BJ) and RPBE (under 1%), and by 0.031 eV in rev-vdW-DF2 (3%). In the 38 quickest of 64 cases that were repeated whole, r²SCAN+rVV10's values differed by a median 0.013 eV (1%). But three of those searches ended with another path or site, and had values up to fourfold, or 1.5 eV, apart. RPBE has no dispersion term, so can put a state that dispersion binds, as it does a large adsorbed molecule, far too high. The methods' agreement is therefore also counted without it."], "members": [{"member": "(000-1), at a surface N atom, with one top atom in four uncovered", "r²SCAN+rVV10": 0.64, "HSE06-D3(BJ)": 0.49, "rev-vdW-DF2": 0.62, "RPBE": 2.26}, {"member": "(0001), at a surface Al atom, with one top atom in four uncovered", "r²SCAN+rVV10": 0.3, "HSE06-D3(BJ)": 0.12, "rev-vdW-DF2": 0.31, "RPBE": 1.85}, {"member": "(0001)-2×2 with N adatoms, at a surface N adatom", "note": "Its own record lists a doubt. Its barrier is out of a deeper well, in which a ligand has passed to the surface.", "r²SCAN+rVV10": -0.76, "HSE06-D3(BJ)": -0.97, "rev-vdW-DF2": -0.66, "RPBE": 0.95}], "agreement": {"margin": 0.03, "all methods but RPBE": {"on_each_member's_sign": {"agree": 3, "disagree": 0}, "on_each_pair's_order": {"agree": 3, "disagree": 0}}, "all methods": {"on_each_member's_sign": {"agree": 2, "disagree": 1}, "on_each_pair's_order": {"agree": 3, "disagree": 0}}, "HSE06-D3(BJ) against r²SCAN+rVV10": {"on_each_member's_sign": {"agree": 3, "disagree": 0}, "on_each_pair's_order": {"agree": 3, "disagree": 0}, "mean_difference": -0.18, "mean_absolute_difference_as_percent_of_the_mean_size": 31.8, "mean_absolute_difference_in_changes_between_members_as_percent_of_their_mean_size": 4.3}, "rev-vdW-DF2 against r²SCAN+rVV10": {"on_each_member's_sign": {"agree": 3, "disagree": 0}, "on_each_pair's_order": {"agree": 3, "disagree": 0}, "mean_difference": 0.03, "mean_absolute_difference_as_percent_of_the_mean_size": 7.6, "mean_absolute_difference_in_changes_between_members_as_percent_of_their_mean_size": 8.6}, "RPBE against r²SCAN+rVV10": {"on_each_member's_sign": {"agree": 2, "disagree": 1}, "on_each_pair's_order": {"agree": 3, "disagree": 0}, "mean_difference": 1.63, "mean_absolute_difference_as_percent_of_the_mean_size": 287.1, "mean_absolute_difference_in_changes_between_members_as_percent_of_their_mean_size": 11.4}}}, {"quantity": "the adsorption energy, in eV", "methods_and_checks": ["Plane-wave PAW DFT on slabs in VASP 6.6.1, with no zero-point terms. A learned potential proposed the structures, r²SCAN+rVV10 converged them, and any other method is a single point on those. This sort of step hasn't been checked against measurements. Where 17 of our saddles' energies from the gas were set against experiments, mostly for small molecules on silicon and metals, r²SCAN+rVV10 was off by 0.38 eV on average (70% of their mean size), and too low in 16. On the same structures the error was 0.30 eV (55%) in rev-vdW-DF2, 0.28 eV (51%) in RPBE. These checks, and any counts of repeated searches, are from calculations in our DFT code, another code. On our DFT code's structures for 81 cases, VASP's barriers and energies differed from that code's by a mean 0.016 eV in r²SCAN+rVV10 (1.4% of their mean size), by 0.009 eV or less in HSE06-D3(BJ) and RPBE (under 1%), and by 0.031 eV in rev-vdW-DF2 (3%). In the 38 quickest of 64 cases that were repeated whole, r²SCAN+rVV10's values differed by a median 0.013 eV (1%). But three of those searches ended with another path or site, and had values up to fourfold, or 1.5 eV, apart. RPBE has no dispersion term, so can put a state that dispersion binds, as it does a large adsorbed molecule, far too high. The methods' agreement is therefore also counted without it."], "members": [{"member": "(000-1), at a surface N atom, with one top atom in four uncovered", "r²SCAN+rVV10": -0.8, "HSE06-D3(BJ)": -1.04, "rev-vdW-DF2": -0.76, "RPBE": 0.9}, {"member": "(0001), at a surface Al atom, with one top atom in four uncovered", "r²SCAN+rVV10": -1.03, "HSE06-D3(BJ)": -1.18, "rev-vdW-DF2": -0.95, "RPBE": 0.41}, {"member": "(0001)-2×2 with N adatoms, at a surface N adatom", "note": "Its own record lists a doubt. In its adsorbed state a bond of the surface's own has already changed. Its barrier is out of a deeper well, in which a ligand has passed to the surface.", "r²SCAN+rVV10": -1.22, "HSE06-D3(BJ)": -1.56, "rev-vdW-DF2": -1.14, "RPBE": 0.37}], "agreement": {"margin": 0.03, "all methods but RPBE": {"on_each_member's_sign": {"agree": 3, "disagree": 0}, "on_each_pair's_order": {"agree": 3, "disagree": 0}}, "all methods": {"on_each_member's_sign": {"agree": 0, "disagree": 3}, "on_each_pair's_order": {"agree": 3, "disagree": 0}}, "HSE06-D3(BJ) against r²SCAN+rVV10": {"on_each_member's_sign": {"agree": 3, "disagree": 0}, "on_each_pair's_order": {"agree": 3, "disagree": 0}, "mean_difference": -0.243, "mean_absolute_difference_as_percent_of_the_mean_size": 23.9, "mean_absolute_difference_in_changes_between_members_as_percent_of_their_mean_size": 45.2}, "rev-vdW-DF2 against r²SCAN+rVV10": {"on_each_member's_sign": {"agree": 3, "disagree": 0}, "on_each_pair's_order": {"agree": 3, "disagree": 0}, "mean_difference": 0.0667, "mean_absolute_difference_as_percent_of_the_mean_size": 6.6, "mean_absolute_difference_in_changes_between_members_as_percent_of_their_mean_size": 9.5}, "RPBE against r²SCAN+rVV10": {"on_each_member's_sign": {"agree": 0, "disagree": 3}, "on_each_pair's_order": {"agree": 3, "disagree": 0}, "mean_difference": 1.58, "mean_absolute_difference_as_percent_of_the_mean_size": 155.1, "mean_absolute_difference_in_changes_between_members_as_percent_of_their_mean_size": 61.9}}}, {"quantity": "the reaction energy, in eV", "methods_and_checks": ["Plane-wave PAW DFT on slabs in VASP 6.6.1, with no zero-point terms. A learned potential proposed the structures, r²SCAN+rVV10 converged them, and any other method is a single point on those. This sort of step hasn't been checked against measurements. Where 17 of our saddles' energies from the gas were set against experiments, mostly for small molecules on silicon and metals, r²SCAN+rVV10 was off by 0.38 eV on average (70% of their mean size), and too low in 16. On the same structures the error was 0.30 eV (55%) in rev-vdW-DF2, 0.28 eV (51%) in RPBE. These checks, and any counts of repeated searches, are from calculations in our DFT code, another code. On our DFT code's structures for 81 cases, VASP's barriers and energies differed from that code's by a mean 0.016 eV in r²SCAN+rVV10 (1.4% of their mean size), by 0.009 eV or less in HSE06-D3(BJ) and RPBE (under 1%), and by 0.031 eV in rev-vdW-DF2 (3%). In the 38 quickest of 64 cases that were repeated whole, r²SCAN+rVV10's values differed by a median 0.013 eV (1%). But three of those searches ended with another path or site, and had values up to fourfold, or 1.5 eV, apart. RPBE has no dispersion term, so can put a state that dispersion binds, as it does a large adsorbed molecule, far too high. The methods' agreement is therefore also counted without it."], "members": [{"member": "(000-1), at a surface N atom, with one top atom in four uncovered", "r²SCAN+rVV10": -0.87, "HSE06-D3(BJ)": -1.0, "rev-vdW-DF2": -0.85, "RPBE": -0.1}, {"member": "(0001), at a surface Al atom, with one top atom in four uncovered", "r²SCAN+rVV10": -1.08, "HSE06-D3(BJ)": -1.21, "rev-vdW-DF2": -0.94, "RPBE": 0.06}, {"member": "(0001)-2×2 with N adatoms, at a surface N adatom", "note": "Its own record lists a doubt. In RPBE another of its products lies lower. Its barrier is out of a deeper well, in which a ligand has passed to the surface.", "r²SCAN+rVV10": -1.35, "HSE06-D3(BJ)": -1.51, "rev-vdW-DF2": -1.3, "RPBE": -0.63}], "agreement": {"margin": 0.03, "all methods but RPBE": {"on_each_member's_sign": {"agree": 3, "disagree": 0}, "on_each_pair's_order": {"agree": 3, "disagree": 0}}, "all methods": {"on_each_member's_sign": {"agree": 2, "disagree": 1}, "on_each_pair's_order": {"agree": 2, "disagree": 1}}, "HSE06-D3(BJ) against r²SCAN+rVV10": {"on_each_member's_sign": {"agree": 3, "disagree": 0}, "on_each_pair's_order": {"agree": 3, "disagree": 0}, "mean_difference": -0.14, "mean_absolute_difference_as_percent_of_the_mean_size": 12.7, "mean_absolute_difference_in_changes_between_members_as_percent_of_their_mean_size": 6.3}, "rev-vdW-DF2 against r²SCAN+rVV10": {"on_each_member's_sign": {"agree": 3, "disagree": 0}, "on_each_pair's_order": {"agree": 3, "disagree": 0}, "mean_difference": 0.07, "mean_absolute_difference_as_percent_of_the_mean_size": 6.4, "mean_absolute_difference_in_changes_between_members_as_percent_of_their_mean_size": 25.0}, "RPBE against r²SCAN+rVV10": {"on_each_member's_sign": {"agree": 2, "disagree": 1}, "on_each_pair's_order": {"agree": 2, "disagree": 1}, "mean_difference": 0.877, "mean_absolute_difference_as_percent_of_the_mean_size": 79.7, "mean_absolute_difference_in_changes_between_members_as_percent_of_their_mean_size": 87.5}}}]}